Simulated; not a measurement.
{"material": "amorphous Ge₀.₉Mg₀.₁O₁.₉ on GaN", "family": "amorphous insulators on GaN and silicon carbide", "design": {"channel": "GaN", "host": "Ge", "guest": "Mg", "share": 0.1, "nitrogen": 0}, "what": "one periodic stack of amorphous Ge₀.₉Mg₀.₁O₁.₉ and GaN(0001), with two interfaces", "formula": "Ga120Mg4Ge37H18N120O87", "method": "Quenched from the melt with the learned potential PET-MAD, and partly relaxed in r²SCAN with the channel's inner planes held. The barriers use this stack's line-up, HSE06 edges for the channel, and dielectric-dependent PBE0 edges for the vibrating glass. The channel is two mirrored halves, whose backs are capped with hydrogen and face each other across a gap.", "check_against_measurements": {"summary": "Barriers for holes were compared with 18 photoemission values from three groups, mostly of simple oxides on GaN. A change of insulator within one group's values was 0.63 eV off, against 1.03 eV for predicting no change, but among the metal oxides alone it was hardly better than predicting no change. Barriers for electrons failed the same check (1.6 eV off, no better than no change), and oxynitrides, the interface's own dipole and the other properties are unchecked.", "properties": {"barrier for holes": {"bar": "missed, with an error in a change of 0.63 eV, where 0.5 was allowed and predicting no change gives 1.03", "least_change_taken_as_resolved": "0.65 eV"}}, "failed": {"barrier for electrons": "an error in a change of 1.63 eV, against a bar of 0.50 and 1.60 for predicting no change"}}, "known_limit": "Against 12 measured cases on GaN and SiC, ten of this method's conduction edges were within about 0.8 eV, as often high as low. MgO's was about 3 eV too low, and that of an oxide of Al and Ti 1.5 eV too high. So a change in the barrier for electrons between insulators was no better than predicting none.", "caveats": ["By our own rule, a cell is partly crystallised if its cations' strongest Bragg peak is over half a perfect crystal's. Glassy ones have 0.15 to 0.4 of it, and some lie between.", "The hybrid's gaps of these glasses can miss those of real films by about 2 eV either way. Silica's is 9.9 eV against a measured 8.9 (Afanas'ev and Stesmans, 2000), and MgO's barriers on GaN are 2.3 eV for holes and 0.1 for electrons, against a measured 1.2 and 2.8 (Supardan and colleagues, 2019)."], "quench_ps": 13.8, "partly_crystallised": false, "strongest_bragg_peak_of_the_cations": 0.201, "barriers_ev": {"electrons": 0.958, "holes": 2.168}, "r2scan_gap_at_one_k_point_ev": 0.034, "largest_force_left_ev_angstrom": 0.212, "structure_from_learned_potential": {"lattice_angstrom": [[9.567, 5.524, 0.0], [-9.567, 5.524, 0.0], [0.0, 0.0, 47.847]], "sites_fractional": [["Ga", 0.0056, 0.5013, 0.5852], ["Ga", 0.1695, 0.8378, 0.5874], ["Ga", 0.0061, 0.0007, 0.5853], ["Ga", 0.1691, 0.3342, 0.5873], ["Ga", 0.3407, 0.6737, 0.588], ["Ga", 0.3365, 0.1704, 0.5859], ["Ga", 0.5065, 0.507, 0.5883], ["Ga", 0.6775, 0.8393, 0.5877], ["Ga", 0.5043, 0.0053, 0.5853], ["Ga", 0.6699, 0.3355, 0.5828], ["Ga", 0.8331, 0.6624, 0.5872], ["Ga", 0.8416, 0.173, 0.587], ["N", 0.1726, 0.6724, 0.5739], ["N", 0.3348, 0.0012, 0.5727], ["N", 0.1725, 0.1711, 0.5721], ["N", 0.3372, 0.5048, 0.5747], ["N", 0.5093, 0.8394, 0.5738], ["N", 0.5041, 0.3406, 0.5725], ["N", 0.6718, 0.6706, 0.5732], ["N", 0.8419, 0.0063, 0.5728], ["N", 0.6714, 0.1674, 0.5725], ["N", 0.8378, 0.5004, 0.5716], ["N", 0.0003, 0.8283, 0.5732], ["N", 0.0058, 0.3365, 0.5721], ["Ga", 0.1678, 0.6678, 0.5328], ["Ga", 0.3329, 0.9999, 0.5321], ["Ga", 0.1674, 0.1678, 0.5321], ["Ga", 0.3338, 0.5005, 0.5333], ["Ga", 0.5016, 0.8337, 0.5328], ["Ga", 0.4999, 0.335, 0.5321], ["Ga", 0.6673, 0.667, 0.5328], ["Ga", 0.8343, 0.0007, 0.5325], ["Ga", 0.6677, 0.1662, 0.5318], ["Ga", 0.8344, 0.5009, 0.5316], ["Ga", 0.9998, 0.8319, 0.5325], ["Ga", 0.0008, 0.3334, 0.5321], ["N", 0.0, 0.5, 0.5187], ["N", 0.1667, 0.8333, 0.5187], ["N", 0.0, 0.0, 0.5187], ["N", 0.1667, 0.3333, 0.5187], ["N", 0.3333, 0.6667, 0.5187], ["N", 0.3333, 0.1667, 0.5187], ["N", 0.5, 0.5, 0.5187], ["N", 0.6667, 0.8333, 0.5187], ["N", 0.5, 0.0, 0.5187], ["N", 0.6667, 0.3333, 0.5187], ["N", 0.8333, 0.6667, 0.5187], ["N", 0.8333, 0.1667, 0.5187], ["Ga", 0.0, 0.5, 0.4778], ["Ga", 0.1667, 0.8333, 0.4778], ["Ga", 0.0, 0.0, 0.4778], ["Ga", 0.1667, 0.3333, 0.4778], ["Ga", 0.3333, 0.6667, 0.4778], ["Ga", 0.3333, 0.1667, 0.4778], ["Ga", 0.5, 0.5, 0.4778], ["Ga", 0.6667, 0.8333, 0.4778], ["Ga", 0.5, 0.0, 0.4778], ["Ga", 0.6667, 0.3333, 0.4778], ["Ga", 0.8333, 0.6667, 0.4778], ["Ga", 0.8333, 0.1667, 0.4778], ["N", 0.1667, 0.6667, 0.4645], ["N", 0.3333, 1.0, 0.4645], ["N", 0.1667, 0.1667, 0.4645], ["N", 0.3333, 0.5, 0.4645], ["N", 0.5, 0.8333, 0.4645], ["N", 0.5, 0.3333, 0.4645], ["N", 0.6667, 0.6667, 0.4645], ["N", 0.8333, 1.0, 0.4645], ["N", 0.6667, 0.1667, 0.4645], ["N", 0.8333, 0.5, 0.4645], ["N", 0.0, 0.8333, 0.4645], ["N", 1.0, 0.3333, 0.4645], ["Ga", 0.1667, 0.6667, 0.4236], ["Ga", 0.3333, 1.0, 0.4236], ["Ga", 0.1667, 0.1667, 0.4236], ["Ga", 0.3333, 0.5, 0.4236], ["Ga", 0.5, 0.8333, 0.4236], ["Ga", 0.5, 0.3333, 0.4236], ["Ga", 0.6667, 0.6667, 0.4236], ["Ga", 0.8333, 1.0, 0.4236], ["Ga", 0.6667, 0.1667, 0.4236], ["Ga", 0.8333, 0.5, 0.4236], ["Ga", 0.0, 0.8333, 0.4236], ["Ga", 1.0, 0.3333, 0.4236], ["N", 0.0, 0.5, 0.4102], ["N", 0.1667, 0.8333, 0.4102], ["N", 0.0, 0.0, 0.4102], ["N", 0.1667, 0.3333, 0.4102], ["N", 0.3333, 0.6667, 0.4102], ["N", 0.3333, 0.1667, 0.4102], ["N", 0.5, 0.5, 0.4102], ["N", 0.6667, 0.8333, 0.4102], ["N", 0.5, 0.0, 0.4102], ["N", 0.6667, 0.3333, 0.4102], ["N", 0.8333, 0.6667, 0.4102], ["N", 0.8333, 0.1667, 0.4102], ["Ga", 0.0, 0.5, 0.3693], ["Ga", 0.1667, 0.8333, 0.3693], ["Ga", 0.0, 0.0, 0.3693], ["Ga", 0.1667, 0.3333, 0.3693], ["Ga", 0.3333, 0.6667, 0.3693], ["Ga", 0.3333, 0.1667, 0.3693], ["Ga", 0.5, 0.5, 0.3693], ["Ga", 0.6667, 0.8333, 0.3693], ["Ga", 0.5, 0.0, 0.3693], ["Ga", 0.6667, 0.3333, 0.3693], ["Ga", 0.8333, 0.6667, 0.3693], ["Ga", 0.8333, 0.1667, 0.3693], ["N", 0.1667, 0.6667, 0.3559], ["N", 0.3333, 1.0, 0.3559], ["N", 0.1667, 0.1667, 0.3559], ["N", 0.3333, 0.5, 0.3559], ["N", 0.5, 0.8333, 0.3559], ["N", 0.5, 0.3333, 0.3559], ["N", 0.6667, 0.6667, 0.3559], ["N", 0.8333, 1.0, 0.3559], ["N", 0.6667, 0.1667, 0.3559], ["N", 0.8333, 0.5, 0.3559], ["N", 0.0, 0.8333, 0.3559], ["N", 1.0, 0.3333, 0.3559], ["H", 0.3333, 1.0, 0.3346], ["H", 0.1667, 0.1667, 0.3346], ["H", 0.3333, 0.5, 0.3346], ["H", 0.5, 0.8333, 0.3346], ["H", 0.6667, 0.6667, 0.3346], ["H", 0.6667, 0.1667, 0.3346], ["H", 0.8333, 0.5, 0.3346], ["H", 0.0, 0.8333, 0.3346], ["H", 1.0, 0.3333, 0.3346], ["Ga", 0.9975, 0.4937, 0.9972], ["Ga", 0.1717, 0.8408, 0.9997], ["Ga", 0.9982, 0.9974, 0.9979], ["Ga", 0.1639, 0.3325, 0.0015], ["Ga", 0.3348, 0.6698, 0.0017], ["Ga", 0.339, 0.1671, 0.9994], ["Ga", 0.4957, 0.4974, 0.0022], ["Ga", 0.6671, 0.8268, 0.9976], ["Ga", 0.5052, 0.0001, 0.0013], ["Ga", 0.6719, 0.3371, 0.9996], ["Ga", 0.8337, 0.6654, 0.0004], ["Ga", 0.8382, 0.163, 0.0013], ["N", 0.1628, 0.667, 0.0117], ["N", 0.3385, 0.0021, 0.0147], ["N", 0.1689, 0.1658, 0.0119], ["N", 0.3302, 0.4996, 0.0152], ["N", 0.5054, 0.8334, 0.0137], ["N", 0.5034, 0.3334, 0.0139], ["N", 0.6649, 0.6621, 0.0138], ["N", 0.8307, 0.9905, 0.0137], ["N", 0.6728, 0.1698, 0.013], ["N", 0.8384, 0.5012, 0.0134], ["N", 0.0022, 0.8332, 0.0134], ["N", 0.0009, 0.3349, 0.0148], ["Ga", 0.1648, 0.6662, 0.0532], ["Ga", 0.3338, 0.0002, 0.0545], ["Ga", 0.1668, 0.1659, 0.0533], ["Ga", 0.3328, 0.4998, 0.0549], ["Ga", 0.5018, 0.8334, 0.0541], ["Ga", 0.5006, 0.333, 0.0542], ["Ga", 0.6668, 0.6669, 0.0541], ["Ga", 0.8329, 0.9977, 0.0538], ["Ga", 0.6679, 0.1676, 0.0539], ["Ga", 0.8347, 0.5004, 0.0537], ["Ga", 0.0005, 0.8336, 0.0537], ["Ga", 0.0003, 0.3344, 0.0545], ["N", 0.0, 0.5, 0.0677], ["N", 0.1667, 0.8333, 0.0677], ["N", 0.0, 0.0, 0.0677], ["N", 0.1667, 0.3333, 0.0677], ["N", 0.3333, 0.6667, 0.0677], ["N", 0.3333, 0.1667, 0.0677], ["N", 0.5, 0.5, 0.0677], ["N", 0.6667, 0.8333, 0.0677], ["N", 0.5, 0.0, 0.0677], ["N", 0.6667, 0.3333, 0.0677], ["N", 0.8333, 0.6667, 0.0677], ["N", 0.8333, 0.1667, 0.0677], ["Ga", 0.0, 0.5, 0.1086], ["Ga", 0.1667, 0.8333, 0.1086], ["Ga", 0.0, 0.0, 0.1086], ["Ga", 0.1667, 0.3333, 0.1086], ["Ga", 0.3333, 0.6667, 0.1086], ["Ga", 0.3333, 0.1667, 0.1086], ["Ga", 0.5, 0.5, 0.1086], ["Ga", 0.6667, 0.8333, 0.1086], ["Ga", 0.5, 0.0, 0.1086], ["Ga", 0.6667, 0.3333, 0.1086], ["Ga", 0.8333, 0.6667, 0.1086], ["Ga", 0.8333, 0.1667, 0.1086], ["N", 0.1667, 0.6667, 0.1219], ["N", 0.3333, 1.0, 0.1219], ["N", 0.1667, 0.1667, 0.1219], ["N", 0.3333, 0.5, 0.1219], ["N", 0.5, 0.8333, 0.1219], ["N", 0.5, 0.3333, 0.1219], ["N", 0.6667, 0.6667, 0.1219], ["N", 0.8333, 1.0, 0.1219], ["N", 0.6667, 0.1667, 0.1219], ["N", 0.8333, 0.5, 0.1219], ["N", 0.0, 0.8333, 0.1219], ["N", 1.0, 0.3333, 0.1219], ["Ga", 0.1667, 0.6667, 0.1628], ["Ga", 0.3333, 1.0, 0.1628], ["Ga", 0.1667, 0.1667, 0.1628], ["Ga", 0.3333, 0.5, 0.1628], ["Ga", 0.5, 0.8333, 0.1628], ["Ga", 0.5, 0.3333, 0.1628], ["Ga", 0.6667, 0.6667, 0.1628], ["Ga", 0.8333, 1.0, 0.1628], ["Ga", 0.6667, 0.1667, 0.1628], ["Ga", 0.8333, 0.5, 0.1628], ["Ga", 0.0, 0.8333, 0.1628], ["Ga", 1.0, 0.3333, 0.1628], ["N", 0.0, 0.5, 0.1762], ["N", 0.1667, 0.8333, 0.1762], ["N", 0.0, 0.0, 0.1762], ["N", 0.1667, 0.3333, 0.1762], ["N", 0.3333, 0.6667, 0.1762], ["N", 0.3333, 0.1667, 0.1762], ["N", 0.5, 0.5, 0.1762], ["N", 0.6667, 0.8333, 0.1762], ["N", 0.5, 0.0, 0.1762], ["N", 0.6667, 0.3333, 0.1762], ["N", 0.8333, 0.6667, 0.1762], ["N", 0.8333, 0.1667, 0.1762], ["Ga", 0.0, 0.5, 0.2171], ["Ga", 0.1667, 0.8333, 0.2171], ["Ga", 0.0, 0.0, 0.2171], ["Ga", 0.1667, 0.3333, 0.2171], ["Ga", 0.3333, 0.6667, 0.2171], ["Ga", 0.3333, 0.1667, 0.2171], ["Ga", 0.5, 0.5, 0.2171], ["Ga", 0.6667, 0.8333, 0.2171], ["Ga", 0.5, 0.0, 0.2171], ["Ga", 0.6667, 0.3333, 0.2171], ["Ga", 0.8333, 0.6667, 0.2171], ["Ga", 0.8333, 0.1667, 0.2171], ["N", 0.1667, 0.6667, 0.2305], ["N", 0.3333, 1.0, 0.2305], ["N", 0.1667, 0.1667, 0.2305], ["N", 0.3333, 0.5, 0.2305], ["N", 0.5, 0.8333, 0.2305], ["N", 0.5, 0.3333, 0.2305], ["N", 0.6667, 0.6667, 0.2305], ["N", 0.8333, 1.0, 0.2305], ["N", 0.6667, 0.1667, 0.2305], ["N", 0.8333, 0.5, 0.2305], ["N", 0.0, 0.8333, 0.2305], ["N", 1.0, 0.3333, 0.2305], ["H", 0.3333, 1.0, 0.2518], ["H", 0.1667, 0.1667, 0.2518], ["H", 0.3333, 0.5, 0.2518], ["H", 0.5, 0.8333, 0.2518], ["H", 0.6667, 0.6667, 0.2518], ["H", 0.6667, 0.1667, 0.2518], ["H", 0.8333, 0.5, 0.2518], ["H", 0.0, 0.8333, 0.2518], ["H", 1.0, 0.3333, 0.2518], ["Ge", 0.549, 0.5359, 0.6594], ["O", 0.5197, 0.5591, 0.8028], ["Ge", 0.517, 0.2025, 0.6407], ["O", 0.3299, 0.5265, 0.9148], ["O", 0.7757, 0.7556, 0.8551], ["O", 0.3589, 0.72, 0.6253], ["O", 0.6254, 0.0924, 0.8746], ["O", 0.5135, 0.5388, 0.736], ["O", 0.0375, 0.3431, 0.7353], ["Ge", 0.8397, 0.5051, 0.8112], ["O", 0.2032, 0.8594, 0.6289], ["O", 0.5383, 0.795, 0.7144], ["O", 0.6988, 0.9816, 0.7659], ["Ge", 0.1424, 0.788, 0.8425], ["O", 0.8282, 0.4363, 0.6719], ["O", 0.4509, 0.4813, 0.8656], ["Ge", 0.7835, 0.3756, 0.933], ["Ge", 0.8532, 0.7512, 0.6901], ["Ge", 0.1788, 0.1925, 0.9053], ["O", 0.1158, 0.0098, 0.9078], ["O", 0.3639, 0.8649, 0.6771], ["Ge", 0.0106, 0.6405, 0.9002], ["O", 0.0923, 0.5522, 0.8869], ["O", 0.9144, 0.3009, 0.8597], ["O", 0.0807, 0.7482, 0.9291], ["O", 0.0824, 0.1283, 0.7141], ["Mg", 0.3948, 0.5746, 0.8309], ["O", 0.6564, 0.7886, 0.9599], ["O", 0.5701, 0.75, 0.8942], ["Ge", 0.9789, 0.2817, 0.9433], ["O", 0.834, 0.6709, 0.9625], ["O", 0.3899, 0.0164, 0.9117], ["O", 0.1555, 0.3196, 0.625], ["O", 0.5787, 0.1855, 0.6734], ["Ge", 0.5273, 0.9207, 0.6939], ["O", 0.2174, 0.7847, 0.7583], ["O", 0.9483, 0.0673, 0.6592], ["Ge", 0.5159, 0.4008, 0.8034], ["O", 0.2351, 0.0817, 0.6692], ["O", 0.3341, 0.6616, 0.964], ["Ge", 0.3612, 0.86, 0.6409], ["O", 0.778, 0.2592, 0.7517], ["O", 0.5559, 0.0398, 0.7206], ["O", 0.5557, 0.7676, 0.8354], ["Ge", 0.7794, 0.1316, 0.8569], ["Mg", 0.6944, 0.7136, 0.8159], ["O", 0.0362, 0.3224, 0.6771], ["O", 0.8703, 0.8133, 0.9163], ["O", 0.6647, 0.428, 0.8229], ["O", 0.3693, 0.256, 0.7157], ["Mg", 0.5065, 0.3549, 0.9397], ["Ge", 0.0861, 0.8068, 0.7372], ["Ge", 0.5027, 0.3751, 0.7367], ["Ge", 0.9989, 0.2256, 0.7085], ["Ge", 0.6592, 0.367, 0.686], ["O", 0.6077, 0.5592, 0.9214], ["Ge", 0.8161, 0.0485, 0.7936], ["O", 0.3885, 0.1788, 0.9618], ["O", 0.8356, 0.2583, 0.922], ["O", 0.6528, 0.3853, 0.7216], ["Ge", 0.3639, 0.2905, 0.8598], ["O", 0.9116, 0.7741, 0.7238], ["O", 0.4901, 0.0247, 0.625], ["Ge", 0.6678, 0.8236, 0.8637], ["O", 0.8218, 0.617, 0.6246], ["O", 0.4294, 0.5548, 0.6799], ["O", 0.958, 0.432, 0.9595], ["Ge", 0.9744, 0.8505, 0.7967], ["O", 0.6792, 0.3268, 0.6221], ["O", 0.3773, 0.191, 0.6229], ["O", 0.9916, 0.4891, 0.6234], ["O", 0.8483, 0.6647, 0.7988], ["Ge", 0.4394, 0.6141, 0.7145], ["Ge", 0.9476, 0.3402, 0.7681], ["Ge", 0.1643, 0.617, 0.7444], ["O", 0.7341, 0.8537, 0.6237], ["O", 0.8072, 0.9983, 0.8716], ["Ge", 0.2198, 0.1031, 0.7056], ["O", 0.7552, 0.829, 0.682], ["Mg", 0.9469, 0.8817, 0.876], ["O", 0.525, 0.3639, 0.663], ["O", 0.5011, 0.3226, 0.7711], ["O", 0.0365, 0.7663, 0.8746], ["Ge", 0.0413, 0.8832, 0.9361], ["O", 0.9024, 0.1484, 0.9677], ["O", 0.2084, 0.9149, 0.9631], ["O", 0.0628, 0.9034, 0.7664], ["O", 0.2111, 0.9548, 0.7187], ["O", 0.6317, 0.9678, 0.6638], ["O", 0.8463, 0.9053, 0.8014], ["O", 0.0886, 0.512, 0.7742], ["O", 0.0424, 0.6344, 0.723], ["Ge", 0.0534, 0.4697, 0.8535], ["O", 0.4433, 0.4646, 0.9649], ["Ge", 0.3776, 0.0229, 0.948], ["O", 0.8505, 0.184, 0.6251], ["Ge", 0.4863, 0.5678, 0.8982], ["O", 0.45, 0.1962, 0.8644], ["O", 0.3576, 0.2967, 0.9109], ["Ge", 0.5249, 0.1506, 0.8913], ["O", 0.9782, 0.5705, 0.8371], ["O", 0.7323, 0.07, 0.8227], ["O", 0.1637, 0.3674, 0.9626], ["O", 0.6098, 0.2863, 0.9149], ["O", 0.2023, 0.4988, 0.8383], ["Ge", 0.771, 0.9421, 0.6551], ["Ge", 0.3247, 0.5134, 0.9508], ["O", 0.8527, 0.3706, 0.7976], ["Ge", 0.7352, 0.7142, 0.9403], ["O", 0.9957, 0.7995, 0.6672], ["Ge", 0.0046, 0.2368, 0.6448], ["O", 0.2801, 0.575, 0.728], ["O", 0.0571, 0.2379, 0.9156], ["O", 0.1857, 0.2056, 0.8682], ["O", 0.8412, 0.5196, 0.9104], ["O", 0.5197, 0.5556, 0.6252], ["O", 0.3651, 0.2975, 0.8231], ["O", 0.0055, 0.9759, 0.9608], ["O", 0.0627, 0.8888, 0.8285], ["O", 0.0752, 0.0049, 0.6196], ["Ge", 0.7137, 0.0944, 0.738], ["O", 0.5042, 0.998, 0.9634], ["Ge", 0.1164, 0.9438, 0.6484], ["Ge", 0.8433, 0.4805, 0.6367], ["O", 0.822, 0.093, 0.7113], ["O", 0.681, 0.3754, 0.962], ["O", 0.9655, 0.2046, 0.7859], ["O", 0.7056, 0.5825, 0.6805]]}, "structure_after_r2scan": {"lattice_angstrom": [[9.567, 5.524, 0.0], [-9.567, 5.524, 0.0], [0.0, 0.0, 47.847]], "sites_fractional": [["Ga", 0.0008, 0.4991, 0.5856], ["Ga", 0.1663, 0.8359, 0.5863], ["Ga", 0.003, 1.0, 0.5855], ["Ga", 0.164, 0.3315, 0.5873], ["Ga", 0.3364, 0.6722, 0.588], ["Ga", 0.335, 0.1695, 0.5849], ["Ga", 0.5027, 0.5059, 0.5869], ["Ga", 0.6741, 0.8387, 0.5884], ["Ga", 0.5006, 0.0027, 0.585], ["Ga", 0.6664, 0.3337, 0.5823], ["Ga", 0.8308, 0.6621, 0.5869], ["Ga", 0.8358, 0.1705, 0.5859], ["N", 0.1678, 0.6696, 0.5738], ["N", 0.3323, 0.9996, 0.5722], ["N", 0.1689, 0.1683, 0.5726], ["N", 0.332, 0.5026, 0.5745], ["N", 0.5054, 0.8371, 0.5739], ["N", 0.5011, 0.3391, 0.5722], ["N", 0.67, 0.6713, 0.5733], ["N", 0.8379, 0.004, 0.5731], ["N", 0.6663, 0.1657, 0.5721], ["N", 0.8344, 0.4993, 0.5716], ["N", 0.9986, 0.829, 0.5732], ["N", 0.0019, 0.3354, 0.572], ["Ga", 0.167, 0.6671, 0.5326], ["Ga", 0.3328, 0.9997, 0.5318], ["Ga", 0.1667, 0.1673, 0.5321], ["Ga", 0.3327, 0.5002, 0.5331], ["Ga", 0.5013, 0.8334, 0.5328], ["Ga", 0.4997, 0.3348, 0.5317], ["Ga", 0.6675, 0.6677, 0.5327], ["Ga", 0.8336, 0.0001, 0.5325], ["Ga", 0.667, 0.1659, 0.5315], ["Ga", 0.8343, 0.5008, 0.5315], ["Ga", 0.9996, 0.8323, 0.5323], ["Ga", 0.0005, 0.3335, 0.532], ["N", 0.0, 0.5, 0.5187], ["N", 0.1667, 0.8333, 0.5187], ["N", 0.0, 0.0, 0.5187], ["N", 0.1667, 0.3333, 0.5187], ["N", 0.3333, 0.6667, 0.5187], ["N", 0.3333, 0.1667, 0.5187], ["N", 0.5, 0.5, 0.5187], ["N", 0.6667, 0.8333, 0.5187], ["N", 0.5, 0.0, 0.5187], ["N", 0.6667, 0.3333, 0.5187], ["N", 0.8333, 0.6667, 0.5187], ["N", 0.8333, 0.1667, 0.5187], ["Ga", 0.0, 0.5, 0.4778], ["Ga", 0.1667, 0.8333, 0.4778], ["Ga", 0.0, 0.0, 0.4778], ["Ga", 0.1667, 0.3333, 0.4778], ["Ga", 0.3333, 0.6667, 0.4778], ["Ga", 0.3333, 0.1667, 0.4778], ["Ga", 0.5, 0.5, 0.4778], ["Ga", 0.6667, 0.8333, 0.4778], ["Ga", 0.5, 0.0, 0.4778], ["Ga", 0.6667, 0.3333, 0.4778], ["Ga", 0.8333, 0.6667, 0.4778], ["Ga", 0.8333, 0.1667, 0.4778], ["N", 0.1667, 0.6667, 0.4645], ["N", 0.3333, 1.0, 0.4645], ["N", 0.1667, 0.1667, 0.4645], ["N", 0.3333, 0.5, 0.4645], ["N", 0.5, 0.8333, 0.4645], ["N", 0.5, 0.3333, 0.4645], ["N", 0.6667, 0.6667, 0.4645], ["N", 0.8333, 1.0, 0.4645], ["N", 0.6667, 0.1667, 0.4645], ["N", 0.8333, 0.5, 0.4645], ["N", 0.0, 0.8333, 0.4645], ["N", 1.0, 0.3333, 0.4645], ["Ga", 0.1667, 0.6667, 0.4236], ["Ga", 0.3333, 1.0, 0.4236], ["Ga", 0.1667, 0.1667, 0.4236], ["Ga", 0.3333, 0.5, 0.4236], ["Ga", 0.5, 0.8333, 0.4236], ["Ga", 0.5, 0.3333, 0.4236], ["Ga", 0.6667, 0.6667, 0.4236], ["Ga", 0.8333, 1.0, 0.4236], ["Ga", 0.6667, 0.1667, 0.4236], ["Ga", 0.8333, 0.5, 0.4236], ["Ga", 0.0, 0.8333, 0.4236], ["Ga", 1.0, 0.3333, 0.4236], ["N", 0.0, 0.5, 0.4102], ["N", 0.1667, 0.8333, 0.4102], ["N", 0.0, 0.0, 0.4102], ["N", 0.1667, 0.3333, 0.4102], ["N", 0.3333, 0.6667, 0.4102], ["N", 0.3333, 0.1667, 0.4102], ["N", 0.5, 0.5, 0.4102], ["N", 0.6667, 0.8333, 0.4102], ["N", 0.5, 0.0, 0.4102], ["N", 0.6667, 0.3333, 0.4102], ["N", 0.8333, 0.6667, 0.4102], ["N", 0.8333, 0.1667, 0.4102], ["Ga", 0.0, 0.5, 0.3693], ["Ga", 0.1667, 0.8333, 0.3693], ["Ga", 0.0, 0.0, 0.3693], ["Ga", 0.1667, 0.3333, 0.3693], ["Ga", 0.3333, 0.6667, 0.3693], ["Ga", 0.3333, 0.1667, 0.3693], ["Ga", 0.5, 0.5, 0.3693], ["Ga", 0.6667, 0.8333, 0.3693], ["Ga", 0.5, 0.0, 0.3693], ["Ga", 0.6667, 0.3333, 0.3693], ["Ga", 0.8333, 0.6667, 0.3693], ["Ga", 0.8333, 0.1667, 0.3693], ["N", 0.1667, 0.6667, 0.3559], ["N", 0.3333, 1.0, 0.3559], ["N", 0.1667, 0.1667, 0.3559], ["N", 0.3333, 0.5, 0.3559], ["N", 0.5, 0.8333, 0.3559], ["N", 0.5, 0.3333, 0.3559], ["N", 0.6667, 0.6667, 0.3559], ["N", 0.8333, 1.0, 0.3559], ["N", 0.6667, 0.1667, 0.3559], ["N", 0.8333, 0.5, 0.3559], ["N", 0.0, 0.8333, 0.3559], ["N", 1.0, 0.3333, 0.3559], ["H", 0.3333, 1.0, 0.3346], ["H", 0.1667, 0.1667, 0.3346], ["H", 0.3333, 0.5, 0.3346], ["H", 0.5, 0.8333, 0.3346], ["H", 0.6667, 0.6667, 0.3346], ["H", 0.6667, 0.1667, 0.3346], ["H", 0.8333, 0.5, 0.3346], ["H", 0.0, 0.8333, 0.3346], ["H", 1.0, 0.3333, 0.3346], ["Ga", 0.9944, 0.4924, 0.997], ["Ga", 0.1681, 0.8395, 0.0], ["Ga", 0.9963, 0.996, 0.999], ["Ga", 0.1615, 0.3319, 0.0018], ["Ga", 0.3318, 0.6698, 0.0017], ["Ga", 0.3361, 0.1666, 0.9995], ["Ga", 0.4922, 0.4966, 0.002], ["Ga", 0.6642, 0.8264, 0.9979], ["Ga", 0.5019, 0.9993, 0.0007], ["Ga", 0.6685, 0.3364, 0.9993], ["Ga", 0.8305, 0.6643, 0.0004], ["Ga", 0.8346, 0.1618, 0.0013], ["N", 0.1596, 0.666, 0.0118], ["N", 0.3355, 0.0013, 0.0144], ["N", 0.1664, 0.1651, 0.0121], ["N", 0.3276, 0.4994, 0.0151], ["N", 0.5028, 0.8332, 0.0135], ["N", 0.5006, 0.3329, 0.0136], ["N", 0.6621, 0.6612, 0.0137], ["N", 0.8289, 0.9906, 0.0137], ["N", 0.6689, 0.1688, 0.0127], ["N", 0.8352, 0.4999, 0.013], ["N", 0.9989, 0.8311, 0.0135], ["N", 0.9976, 0.3331, 0.0146], ["Ga", 0.1643, 0.666, 0.0533], ["Ga", 0.3336, 0.0002, 0.0545], ["Ga", 0.1667, 0.1661, 0.0536], ["Ga", 0.3325, 0.4999, 0.055], ["Ga", 0.5014, 0.8336, 0.0541], ["Ga", 0.5003, 0.3331, 0.0541], ["Ga", 0.6663, 0.6666, 0.0541], ["Ga", 0.8324, 0.9979, 0.054], ["Ga", 0.6671, 0.1674, 0.0538], ["Ga", 0.8342, 0.5001, 0.0537], ["Ga", 0.9999, 0.8331, 0.054], ["Ga", 0.9997, 0.3342, 0.0545], ["N", 0.0, 0.5, 0.0677], ["N", 0.1667, 0.8333, 0.0677], ["N", 0.0, 0.0, 0.0677], ["N", 0.1667, 0.3333, 0.0677], ["N", 0.3333, 0.6667, 0.0677], ["N", 0.3333, 0.1667, 0.0677], ["N", 0.5, 0.5, 0.0677], ["N", 0.6667, 0.8333, 0.0677], ["N", 0.5, 0.0, 0.0677], ["N", 0.6667, 0.3333, 0.0677], ["N", 0.8333, 0.6667, 0.0677], ["N", 0.8333, 0.1667, 0.0677], ["Ga", 0.0, 0.5, 0.1086], ["Ga", 0.1667, 0.8333, 0.1086], ["Ga", 0.0, 0.0, 0.1086], ["Ga", 0.1667, 0.3333, 0.1086], ["Ga", 0.3333, 0.6667, 0.1086], ["Ga", 0.3333, 0.1667, 0.1086], ["Ga", 0.5, 0.5, 0.1086], ["Ga", 0.6667, 0.8333, 0.1086], ["Ga", 0.5, 0.0, 0.1086], ["Ga", 0.6667, 0.3333, 0.1086], ["Ga", 0.8333, 0.6667, 0.1086], ["Ga", 0.8333, 0.1667, 0.1086], ["N", 0.1667, 0.6667, 0.1219], ["N", 0.3333, 1.0, 0.1219], ["N", 0.1667, 0.1667, 0.1219], ["N", 0.3333, 0.5, 0.1219], ["N", 0.5, 0.8333, 0.1219], ["N", 0.5, 0.3333, 0.1219], ["N", 0.6667, 0.6667, 0.1219], ["N", 0.8333, 1.0, 0.1219], ["N", 0.6667, 0.1667, 0.1219], ["N", 0.8333, 0.5, 0.1219], ["N", 0.0, 0.8333, 0.1219], ["N", 1.0, 0.3333, 0.1219], ["Ga", 0.1667, 0.6667, 0.1628], ["Ga", 0.3333, 1.0, 0.1628], ["Ga", 0.1667, 0.1667, 0.1628], ["Ga", 0.3333, 0.5, 0.1628], ["Ga", 0.5, 0.8333, 0.1628], ["Ga", 0.5, 0.3333, 0.1628], ["Ga", 0.6667, 0.6667, 0.1628], ["Ga", 0.8333, 1.0, 0.1628], ["Ga", 0.6667, 0.1667, 0.1628], ["Ga", 0.8333, 0.5, 0.1628], ["Ga", 0.0, 0.8333, 0.1628], ["Ga", 1.0, 0.3333, 0.1628], ["N", 0.0, 0.5, 0.1762], ["N", 0.1667, 0.8333, 0.1762], ["N", 0.0, 0.0, 0.1762], ["N", 0.1667, 0.3333, 0.1762], ["N", 0.3333, 0.6667, 0.1762], ["N", 0.3333, 0.1667, 0.1762], ["N", 0.5, 0.5, 0.1762], ["N", 0.6667, 0.8333, 0.1762], ["N", 0.5, 0.0, 0.1762], ["N", 0.6667, 0.3333, 0.1762], ["N", 0.8333, 0.6667, 0.1762], ["N", 0.8333, 0.1667, 0.1762], ["Ga", 0.0, 0.5, 0.2171], ["Ga", 0.1667, 0.8333, 0.2171], ["Ga", 0.0, 0.0, 0.2171], ["Ga", 0.1667, 0.3333, 0.2171], ["Ga", 0.3333, 0.6667, 0.2171], ["Ga", 0.3333, 0.1667, 0.2171], ["Ga", 0.5, 0.5, 0.2171], ["Ga", 0.6667, 0.8333, 0.2171], ["Ga", 0.5, 0.0, 0.2171], ["Ga", 0.6667, 0.3333, 0.2171], ["Ga", 0.8333, 0.6667, 0.2171], ["Ga", 0.8333, 0.1667, 0.2171], ["N", 0.1667, 0.6667, 0.2305], ["N", 0.3333, 1.0, 0.2305], ["N", 0.1667, 0.1667, 0.2305], ["N", 0.3333, 0.5, 0.2305], ["N", 0.5, 0.8333, 0.2305], ["N", 0.5, 0.3333, 0.2305], ["N", 0.6667, 0.6667, 0.2305], ["N", 0.8333, 1.0, 0.2305], ["N", 0.6667, 0.1667, 0.2305], ["N", 0.8333, 0.5, 0.2305], ["N", 0.0, 0.8333, 0.2305], ["N", 1.0, 0.3333, 0.2305], ["H", 0.3333, 1.0, 0.2518], ["H", 0.1667, 0.1667, 0.2518], ["H", 0.3333, 0.5, 0.2518], ["H", 0.5, 0.8333, 0.2518], ["H", 0.6667, 0.6667, 0.2518], ["H", 0.6667, 0.1667, 0.2518], ["H", 0.8333, 0.5, 0.2518], ["H", 0.0, 0.8333, 0.2518], ["H", 1.0, 0.3333, 0.2518], ["Ge", 0.5343, 0.5297, 0.6578], ["O", 0.4995, 0.556, 0.8029], ["Ge", 0.5026, 0.1979, 0.6398], ["O", 0.3158, 0.5224, 0.9151], ["O", 0.7669, 0.7658, 0.8535], ["O", 0.3393, 0.7195, 0.6251], ["O", 0.6057, 0.0918, 0.8709], ["O", 0.5037, 0.5372, 0.7337], ["O", 0.9849, 0.3518, 0.7306], ["Ge", 0.8085, 0.4937, 0.8134], ["O", 0.1894, 0.8657, 0.6281], ["O", 0.4892, 0.7766, 0.716], ["O", 0.6762, 0.974, 0.7658], ["Ge", 0.1097, 0.7756, 0.8428], ["O", 0.808, 0.4292, 0.672], ["O", 0.4325, 0.4779, 0.8653], ["Ge", 0.7682, 0.3728, 0.9319], ["Ge", 0.832, 0.7461, 0.6889], ["Ge", 0.1638, 0.1919, 0.9058], ["O", 0.1, 0.0095, 0.9086], ["O", 0.3318, 0.863, 0.6769], ["Ge", 0.9935, 0.6409, 0.9001], ["O", 0.0806, 0.5594, 0.8858], ["O", 0.8978, 0.3002, 0.8593], ["O", 0.0725, 0.7515, 0.9278], ["O", 0.0633, 0.1451, 0.7157], ["Mg", 0.3775, 0.5751, 0.8315], ["O", 0.6436, 0.7819, 0.9602], ["O", 0.5534, 0.7439, 0.8937], ["Ge", 0.9663, 0.2831, 0.9433], ["O", 0.8276, 0.6697, 0.9623], ["O", 0.3766, 0.012, 0.9112], ["O", 0.1355, 0.3054, 0.6248], ["O", 0.5596, 0.1767, 0.6729], ["Ge", 0.4876, 0.9073, 0.6957], ["O", 0.2049, 0.7429, 0.7367], ["O", 0.9136, 0.0764, 0.6632], ["Ge", 0.489, 0.3947, 0.8037], ["O", 0.2037, 0.0836, 0.6691], ["O", 0.3217, 0.6571, 0.964], ["Ge", 0.3464, 0.8612, 0.6407], ["O", 0.7374, 0.2479, 0.7545], ["O", 0.5225, 0.0293, 0.7222], ["O", 0.5401, 0.7685, 0.8352], ["Ge", 0.7667, 0.1286, 0.8572], ["Mg", 0.6751, 0.7149, 0.8151], ["O", 0.0178, 0.3326, 0.6754], ["O", 0.8573, 0.8109, 0.917], ["O", 0.6337, 0.4126, 0.8238], ["O", 0.3477, 0.2533, 0.7149], ["Mg", 0.4928, 0.35, 0.9393], ["Ge", 0.0638, 0.7897, 0.7317], ["Ge", 0.4821, 0.3695, 0.7363], ["Ge", 0.9671, 0.2243, 0.7052], ["Ge", 0.6372, 0.3551, 0.6856], ["O", 0.5964, 0.5554, 0.9208], ["Ge", 0.806, 0.0429, 0.7915], ["O", 0.3768, 0.1751, 0.9612], ["O", 0.827, 0.2625, 0.9204], ["O", 0.6308, 0.3762, 0.721], ["Ge", 0.3442, 0.2861, 0.8602], ["O", 0.8893, 0.7554, 0.723], ["O", 0.4793, 0.0231, 0.6246], ["Ge", 0.6513, 0.8227, 0.8638], ["O", 0.8156, 0.6166, 0.6244], ["O", 0.4171, 0.5559, 0.6772], ["O", 0.9524, 0.4338, 0.9589], ["Ge", 0.9526, 0.8256, 0.7939], ["O", 0.6647, 0.3254, 0.6218], ["O", 0.3575, 0.1793, 0.6226], ["O", 0.9777, 0.4813, 0.6239], ["O", 0.8149, 0.6477, 0.7989], ["Ge", 0.4157, 0.5978, 0.7124], ["Ge", 0.908, 0.3352, 0.7696], ["Ge", 0.1119, 0.5453, 0.7347], ["O", 0.7028, 0.8496, 0.6258], ["O", 0.7888, 0.9965, 0.8737], ["Ge", 0.1912, 0.1067, 0.7052], ["O", 0.7396, 0.8322, 0.6847], ["Mg", 0.9272, 0.8893, 0.8785], ["O", 0.5068, 0.3568, 0.6625], ["O", 0.4778, 0.3197, 0.7709], ["O", 0.0109, 0.7652, 0.8741], ["Ge", 0.0297, 0.8822, 0.9372], ["O", 0.8758, 0.1441, 0.9657], ["O", 0.1951, 0.9113, 0.9629], ["O", 0.0589, 0.8299, 0.7679], ["O", 0.1799, 0.9591, 0.7198], ["O", 0.5927, 0.9474, 0.6659], ["O", 0.8374, 0.8966, 0.7952], ["O", 0.0478, 0.5115, 0.7695], ["O", 0.0211, 0.6175, 0.7147], ["Ge", 0.0363, 0.4682, 0.8536], ["O", 0.4343, 0.4617, 0.9646], ["Ge", 0.3649, 0.0185, 0.9477], ["O", 0.8311, 0.1825, 0.6238], ["Ge", 0.4714, 0.5623, 0.8985], ["O", 0.4287, 0.1895, 0.8636], ["O", 0.3447, 0.2948, 0.9097], ["Ge", 0.5076, 0.1465, 0.8904], ["O", 0.9554, 0.5673, 0.8374], ["O", 0.7377, 0.0628, 0.8228], ["O", 0.1528, 0.3597, 0.9627], ["O", 0.596, 0.2843, 0.9134], ["O", 0.1813, 0.5004, 0.8361], ["Ge", 0.7421, 0.9379, 0.6571], ["Ge", 0.3127, 0.5085, 0.9513], ["O", 0.8334, 0.3628, 0.8011], ["Ge", 0.7224, 0.7083, 0.9407], ["O", 0.9827, 0.7982, 0.6686], ["Ge", 0.9828, 0.2378, 0.6439], ["O", 0.2439, 0.5139, 0.7233], ["O", 0.045, 0.2423, 0.915], ["O", 0.1653, 0.2, 0.8684], ["O", 0.8251, 0.5184, 0.9095], ["O", 0.507, 0.5477, 0.6237], ["O", 0.3387, 0.2914, 0.8232], ["O", 0.9926, 0.9755, 0.9615], ["O", 0.0471, 0.879, 0.825], ["O", 0.0165, 0.984, 0.6228], ["Ge", 0.6826, 0.0874, 0.739], ["O", 0.4911, 0.9926, 0.9628], ["Ge", 0.0962, 0.9405, 0.6479], ["Ge", 0.8301, 0.4766, 0.6369], ["O", 0.7922, 0.0968, 0.7115], ["O", 0.6692, 0.371, 0.9614], ["O", 0.9466, 0.2025, 0.7809], ["O", 0.6904, 0.5805, 0.6784]]}, "definitions": "The barrier for holes is the channel's valence edge less the insulator's, and that for electrons is the insulator's conduction edge less the channel's. By our own rule, the glass's valence edge passes over one filled level for every 20 anions, which in oxides usually puts it 0.2 to 0.7 eV under the highest, and with nitrogen can put it further. Its conduction edge passes over up to as many empty levels that are spread over fewer than ten atoms.", "run_times": ["r²SCAN and HSE06 on the channel's crystal (4 atoms): 11 s on 16 vCPUs (Intel Xeon).", "melt, quench and vibrations of the glass with PET-MAD, 6 runs (116 atoms): 2,576 to 3,053 s each on 4 vCPUs (AMD EPYC).", "r²SCAN relaxation of the glass in the DFT code, 6 runs (116 atoms): 198 to 528 s each on 16 vCPUs (AMD EPYC, Intel Xeon).", "levels of the glass in the DFT code, once with HSE06 and twice with dielectric-dependent PBE0, 6 runs (116 atoms): 455 to 645 s each on 16 vCPUs (AMD EPYC).", "melt and quench of the insulator on the channel with PET-MAD, 10 runs (296 atoms): 809 to 2,228 s each on 16 vCPUs (AMD EPYC, Intel Xeon).", "r²SCAN relaxation of the stack in the DFT code, 10 runs (386 atoms): 384 to 1,216 s each on 16 vCPUs (Intel Xeon)."]}